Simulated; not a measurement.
{"formula": "LaScAu4Zn2", "space_group": "R-3m", "property": "Bader charges", "method": {"name": "r²SCAN, with Bader's analysis of the density", "program": "our DFT code", "known_error": "In our tests on over 100 crystals, our DFT code's and VASP's mean charges of an element differed by 0.01 e in the median, and by about 0.3 e at most, in perchlorates, where our DFT code's match a calculation with all the electrons."}, "notes": ["Sites are numbered by element in the order of the structure's list, and are given only where an element's atoms differ by 0.05 e or more.", "A Bader charge is not an oxidation state: in a salt it's usually smaller, and in an alloy it also counts how the atoms share the space.", "Our own script averages the atoms' charges, and gives any maximum of the density on a bond between two like atoms of a non-metal or metalloid to those atoms.", "Electrons between the atoms, as in an electride, count as an atom's unless the density has a maximum there.", "The values leave out spin–orbit coupling."], "values": {"mean_charges_e": {"La": 1.67, "Sc": 1.67, "Au": -1.02, "Zn": 0.38}, "charges_of_unlike_sites_e": {"Au1": -0.99, "Au2": -1.06}, "mean_basin_volumes_Å3": {"La": 21.6, "Sc": 10.3, "Au": 24.8, "Zn": 14.2}}, "structure": {"cell": {"a": 4.541, "c": 26.764}, "sites": [["La", "3a", 0, 0, 0], ["Sc", "3b", 0, 0, 0.5], ["Au", "6c", 0, 0, 0.124], ["Au", "6c", 0, 0, 0.3966], ["Zn", "6c", 0, 0, 0.2359]], "relaxed_in": "r²SCAN", "starting_structure": "a calculated one from the Alexandria database"}, "ground_state": {"method": "r²SCAN", "program": "our DFT code", "energy_above_hull_meV_per_atom": 66, "magnetic_order": "none"}, "run_times": {"this_property": ["Our DFT code, r²SCAN single point with Bader charges (8 atoms, 578 k-points): 19 s on 4 vCPUs (AMD EPYC)."]}}